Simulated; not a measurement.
{"material": "amorphous SiO₂/largely crystalline HfO₂ with an oxide layer of 50% Sc and 50% W", "family": "dipole layers between amorphous silica and largely crystalline hafnia", "design": {"dopant": "W", "codopant": "Sc", "share": 50}, "added_cations_1e14_per_cm2": {"Sc": 3.63, "W": 3.63}, "method": "Learned potentials made this structure. NEP89 quenched the two films, and PET-MAD relaxed them, and then, with every mass set to 25 u, melted the middle of the stack at 5000 K, held it at 3200 K for 4.5 ps, cooled it to 1400 K in 9 ps and then to 100 K, and relaxed it. r²SCAN at 500 eV (PAW, Γ point, dipole correction) then relaxed it for up to 12 steps, towards 0.12 eV/Å. Atoms tagged 0 stayed where the potentials put them, and those tagged 2 moved as one body. The undoped stacks' and crystalline oxides' values were calculated beforehand in the DFT code, with the same PAW files. A threshold shift is the vacuum step of a blank, which is the same stack with a layer of HfO₂, less this stack's.", "check_against_measurements": "This method missed its check: for six elements, differences between mean shifts were 0.32 V off, where 0.25 was allowed and predicting no change gives 0.44. That supports a large change's direction, and not its size. The other quantities are unchecked. Measured with Sc alone, in other stacks: −0.05 V for a whole film of its oxide, with fixed charge taken out (Adachi et al., ECS Transactions 11(4), 157, 2007). No measured shift was compared for W.", "limits": "There is no silicon channel, gate metal or fixed charge, and the layer was put at the interface by hand. The potentials have no explicit long-range electrostatics. PET-MAD's energies favour large dipoles more than r²SCAN's do, so it probably exaggerates differences between layers. The slab's free faces can set its gap. The melt's height is fixed by an assumed volume for each oxide, which the added thickness mostly repeats.", "note": "This is one small glass. Its step scatters from glass to glass by 0.6 to 1.2 V, depending on the layer, so only the mean of many is a prediction. A state's shares are as the DFT code divides it among the atoms, and another division would give other shares.", "zero_of_the_shifts": "The blank only adds HfO₂ to HfO₂, which should shift nothing, yet its vacuum step lies 0.26 ± 0.05 V from that of the stack with no layer, for an unknown cause. So the zero of these shifts is unsure by about that much, and those from the blank were mostly more negative than the measured ones. This layer's mean shift is negative from the blank and positive from the stack with no layer, so the calculation doesn't show which way it moves a threshold.", "threshold_shift_of_all_cells_V": {"mean": -0.121, "standard_error": 0.074, "cells": 128, "mean_from_the_stack_with_no_layer": 0.144}, "r2SCAN": {"vacuum_step_hafnia_less_silica_eV": -0.98, "slab_gap_eV": 2.742, "highest_filled_state_shares": {"O": 0.95, "Si": 0.0, "Hf": 0.05, "Sc": 0.0, "W": 0.0}, "lowest_empty_state_shares": {"O": 0.36, "Si": 0.0, "Hf": 0.05, "Sc": 0.01, "W": 0.58}, "threshold_shift_V": -0.165, "largest_force_left_eV_per_angstrom": 0.099, "dopants": {"Sc": {"effective_coordination_number": 4.95, "oxygen_bond_angstrom": 2.075, "share_of_its_oxygens_on_Si": 0.26, "share_of_its_oxygens_on_Hf": 0.53}, "W": {"effective_coordination_number": 4.78, "oxygen_bond_angstrom": 1.858, "share_of_its_oxygens_on_Si": 0.1, "share_of_its_oxygens_on_Hf": 0.62}}, "Si_O_Si_bridges": 44, "oxygens_on_one_Si": 8, "O_O_bonds": 0}, "structure_from_the_learned_potentials": {"cell_angstrom": [10.5, 10.5, 30.0], "elements": "O O O O O O O O O Si O O Si Si O Si Si Si O O O O O O O Si O O O O O Si O O O O O O O O O O Si Si Si O Si O O O Si O O O Si Si O O Si Si Si O Si O Si Si O O Si O Si Si O Hf O O Hf Hf Hf O O Hf Hf O O O O Hf O O O O Hf Hf Hf Hf Hf O O O O Hf Hf O O O Hf O Hf O O O Hf Hf O O Hf O O Hf O Hf O O O Hf Hf O O O O O O Hf O O O O O O O O O O O O Sc O O Sc W Sc O W O O O O O O O O W O O O Sc W O O", "tags": "01101110110101000101001000100111001000011100110111111101000100000100111121112212122111121122111111222112222212221121222222121221111122122212111111111111111111111111111111", "positions_angstrom": [[2.528, 2.356, 7.964], [2.335, 8.251, 11.216], [1.276, 2.08, 10.248], [9.384, 2.866, 5.691], [8.499, 2.421, 17.722], [2.136, 8.564, 19.602], [7.198, 8.446, 13.148], [5.701, 1.542, 8.349], [4.446, 1.673, 10.68], [2.531, 8.652, 9.647], [9.777, 0.232, 5.96], [0.236, 6.114, 12.389], [1.121, 2.605, 8.738], [8.509, 2.934, 13.323], [4.651, 5.591, 5.421], [5.046, 5.304, 8.575], [5.757, 1.38, 6.736], [1.11, 0.516, 10.643], [10.267, 6.33, 7.776], [6.178, 0.783, 12.413], [6.161, 8.542, 8.078], [0.676, 4.146, 8.581], [6.301, 8.116, 10.76], [8.3, 8.687, 6.409], [2.06, 7.514, 8.562], [2.782, 2.344, 6.345], [4.046, 9.966, 12.33], [6.246, 7.569, 5.636], [6.214, 5.723, 7.543], [10.053, 0.214, 10.704], [1.747, 10.07, 9.47], [9.431, 5.491, 11.701], [2.756, 3.814, 5.657], [6.211, 10.37, 6.262], [6.936, 2.476, 10.518], [10.495, 1.789, 7.896], [9.468, 9.701, 8.415], [2.093, 6.323, 6.252], [4.251, 1.66, 6.123], [4.092, 9.038, 9.446], [1.829, 3.476, 14.059], [8.867, 8.396, 10.805], [6.706, 8.83, 6.582], [8.045, 3.649, 6.277], [2.547, 9.325, 12.452], [2.21, 8.686, 13.865], [3.29, 5.213, 6.24], [7.612, 0.047, 10.288], [3.669, 10.336, 17.556], [4.808, 6.589, 9.482], [4.587, 0.986, 12.174], [5.294, 3.991, 9.459], [9.198, 2.512, 14.753], [9.431, 4.11, 12.675], [1.117, 7.121, 7.29], [7.362, 1.199, 11.402], [1.428, 1.684, 5.696], [7.371, 4.934, 5.449], [9.78, 4.975, 8.542], [3.276, 2.892, 14.432], [6.162, 5.963, 5.938], [6.855, 2.518, 6.301], [9.676, 9.382, 6.844], [8.59, 4.231, 7.717], [10.389, 1.69, 6.264], [5.392, 8.097, 9.429], [3.717, 4.89, 7.77], [0.492, 8.458, 6.599], [9.004, 9.787, 9.958], [9.388, 5.194, 10.102], [5.53, 2.42, 9.703], [7.599, 7.812, 11.656], [3.582, 9.101, 24.579], [0.907, 5.031, 17.169], [9.552, 5.402, 18.271], [7.038, 4.906, 17.018], [1.833, 2.701, 24.149], [1.834, 7.95, 24.146], [6.174, 4.365, 15.146], [7.085, 6.66, 24.515], [2.854, 3.957, 17.451], [3.582, 5.286, 23.048], [5.334, 7.949, 24.147], [3.827, 3.06, 20.727], [6.14, 0.224, 18.309], [6.133, 2.589, 16.206], [7.176, 5.358, 20.857], [0.087, 0.036, 23.048], [9.627, 2.982, 20.173], [6.989, 8.082, 16.464], [0.081, 3.851, 24.572], [5.332, 9.416, 22.759], [5.37, 1.347, 20.292], [1.942, 1.928, 17.34], [5.616, 6.519, 20.239], [1.849, 1.272, 20.494], [9.038, 4.811, 20.128], [7.015, 7.579, 19.216], [0.084, 6.662, 24.515], [3.585, 1.411, 24.521], [1.834, 4.165, 22.757], [7.486, 9.187, 18.157], [8.387, 6.388, 16.705], [8.836, 9.42, 22.755], [1.836, 1.438, 22.567], [8.837, 6.691, 22.561], [8.833, 2.699, 24.142], [0.084, 9.103, 24.573], [8.704, 1.253, 20.394], [7.081, 3.849, 24.568], [5.33, 1.437, 22.561], [7.085, 1.41, 24.512], [0.227, 9.114, 18.59], [1.534, 6.811, 20.497], [5.333, 6.688, 22.563], [9.013, 10.31, 18.936], [5.332, 2.7, 24.142], [8.833, 4.168, 22.754], [8.839, 1.44, 22.559], [0.083, 5.285, 23.047], [1.836, 6.687, 22.564], [7.084, 0.033, 23.046], [6.989, 0.202, 20.933], [3.584, 3.852, 24.575], [4.099, 7.59, 16.946], [7.082, 5.285, 23.047], [3.584, 0.034, 23.052], [0.197, 5.348, 20.992], [4.298, 4.143, 14.718], [0.082, 0.376, 20.962], [3.57, 5.666, 20.764], [3.594, 0.334, 20.831], [1.836, 9.414, 22.755], [8.835, 7.952, 24.143], [5.13, 4.953, 18.927], [3.583, 6.66, 24.519], [0.084, 1.41, 24.519], [5.331, 4.166, 22.752], [10.384, 7.764, 19.97], [7.084, 9.101, 24.572], [4.597, 2.397, 18.541], [1.418, 0.435, 18.706], [5.629, 9.772, 15.196], [9.285, 8.156, 17.452], [0.309, 0.691, 16.52], [3.271, 1.84, 15.752], [0.605, 5.024, 14.026], [7.038, 6.298, 14.884], [3.94, 1.978, 13.257], [5.19, 0.86, 16.552], [9.241, 1.568, 16.349], [6.485, 3.285, 18.1], [1.863, 2.856, 19.283], [3.402, 8.684, 18.177], [9.83, 5.527, 15.665], [1.789, 5.888, 15.541], [8.02, 6.282, 11.966], [1.963, 5.587, 18.924], [6.974, 2.584, 19.959], [0.453, 3.154, 16.802], [8.572, 1.64, 12.376], [4.652, 7.387, 14.362], [3.448, 4.134, 19.295], [8.133, 0.222, 16.208], [7.06, 3.522, 13.626], [1.66, 0.166, 12.11], [2.696, 7.614, 15.405], [6.206, 8.119, 14.706], [4.564, 8.157, 19.487], [1.713, 8.381, 17.18]]}, "structure_after_r2SCAN": {"cell_angstrom": [10.5, 10.5, 30.0], "elements": "O O O O O O O O O Si O O Si Si O Si Si Si O O O O O O O Si O O O O O Si O O O O O O O O O O Si Si Si O Si O O O Si O O O Si Si O O Si Si Si O Si O Si Si O O Si O Si Si O Hf O O Hf Hf Hf O O Hf Hf O O O O Hf O O O O Hf Hf Hf Hf Hf O O O O Hf Hf O O O Hf O Hf O O O Hf Hf O O Hf O O Hf O Hf O O O Hf Hf O O O O O O Hf O O O O O O O O O O O O Sc O O Sc W Sc O W O O O O O O O O W O O O Sc W O O", "tags": "01101110110101000101001000100111001000011100110111111101000100000100111121112212122111121122111111222112222212221121222222121221111122122212111111111111111111111111111111", "positions_angstrom": [[2.528, 2.356, 7.964], [2.397, 8.305, 11.184], [1.216, 2.083, 10.247], [9.384, 2.866, 5.691], [8.699, 2.416, 17.64], [2.439, 8.67, 19.412], [7.367, 8.566, 13.053], [5.701, 1.542, 8.349], [4.517, 1.649, 10.643], [2.547, 8.679, 9.607], [9.777, 0.232, 5.96], [0.27, 6.257, 12.25], [1.121, 2.605, 8.738], [8.642, 3.016, 13.21], [4.651, 5.591, 5.421], [5.046, 5.304, 8.575], [5.757, 1.38, 6.736], [1.16, 0.511, 10.629], [10.267, 6.33, 7.776], [6.312, 0.833, 12.373], [6.161, 8.542, 8.078], [0.676, 4.146, 8.581], [6.29, 8.139, 10.757], [8.3, 8.687, 6.409], [2.06, 7.514, 8.562], [2.782, 2.344, 6.345], [4.187, 9.974, 12.311], [6.246, 7.569, 5.636], [6.214, 5.723, 7.543], [10.157, 0.036, 10.801], [1.775, 10.102, 9.415], [9.461, 5.574, 11.644], [2.756, 3.814, 5.657], [6.211, 10.37, 6.262], [7.001, 2.506, 10.444], [10.495, 1.789, 7.896], [9.468, 9.701, 8.415], [2.093, 6.323, 6.252], [4.251, 1.66, 6.123], [4.103, 9.055, 9.39], [2.017, 3.554, 13.915], [8.863, 8.316, 10.678], [6.706, 8.83, 6.582], [8.045, 3.649, 6.277], [2.667, 9.383, 12.4], [2.29, 8.764, 13.805], [3.29, 5.213, 6.24], [7.713, 0.075, 10.265], [4.001, 10.31, 17.306], [4.809, 6.592, 9.481], [4.717, 0.994, 12.133], [5.295, 3.998, 9.46], [9.314, 2.583, 14.628], [9.58, 4.184, 12.579], [1.117, 7.121, 7.29], [7.466, 1.255, 11.339], [1.428, 1.684, 5.696], [7.371, 4.934, 5.449], [9.78, 4.975, 8.542], [3.47, 3.0, 14.304], [6.162, 5.963, 5.938], [6.855, 2.518, 6.301], [9.676, 9.382, 6.844], [8.59, 4.231, 7.717], [10.389, 1.69, 6.264], [5.39, 8.101, 9.421], [3.717, 4.89, 7.77], [0.492, 8.458, 6.599], [9.065, 9.754, 9.959], [9.351, 5.222, 10.069], [5.57, 2.435, 9.683], [7.62, 7.818, 11.598], [3.911, 9.186, 24.317], [1.095, 5.108, 16.938], [9.846, 5.625, 18.005], [7.324, 5.011, 16.886], [2.162, 2.786, 23.886], [2.162, 8.034, 23.884], [6.366, 4.492, 15.036], [7.414, 6.745, 24.253], [3.052, 4.024, 17.185], [3.911, 5.37, 22.786], [5.662, 8.034, 23.885], [3.717, 3.217, 20.51], [6.395, 0.281, 18.138], [6.37, 2.73, 16.093], [7.422, 5.435, 20.626], [0.416, 0.121, 22.786], [9.625, 3.378, 19.892], [7.187, 8.215, 16.336], [0.41, 3.936, 24.31], [5.661, 9.501, 22.497], [5.737, 1.182, 19.963], [2.071, 2.028, 17.094], [5.879, 6.573, 20.012], [2.209, 1.463, 20.231], [9.337, 5.276, 19.915], [7.381, 7.563, 19.002], [0.413, 6.747, 24.253], [3.913, 1.496, 24.259], [2.163, 4.25, 22.495], [7.797, 9.264, 18.032], [8.608, 6.527, 16.5], [9.164, 9.505, 22.493], [2.164, 1.523, 22.305], [9.165, 6.776, 22.299], [9.162, 2.784, 23.879], [0.413, 9.188, 24.311], [9.006, 1.501, 20.13], [7.409, 3.934, 24.306], [5.659, 1.522, 22.299], [7.413, 1.495, 24.25], [0.511, 9.238, 18.381], [1.868, 6.909, 20.266], [5.662, 6.773, 22.301], [9.327, 10.446, 18.729], [5.66, 2.784, 23.88], [9.161, 4.253, 22.492], [9.168, 1.525, 22.297], [0.412, 5.37, 22.784], [2.165, 6.772, 22.301], [7.412, 0.118, 22.784], [7.403, 0.201, 20.654], [3.912, 3.937, 24.312], [4.328, 7.527, 16.798], [7.411, 5.37, 22.784], [3.912, 0.119, 22.79], [0.594, 5.428, 20.752], [4.497, 4.242, 14.587], [0.403, 0.633, 20.688], [3.847, 5.795, 20.507], [3.91, 0.426, 20.595], [2.165, 9.498, 22.493], [9.163, 8.037, 23.881], [5.348, 5.008, 18.711], [3.912, 6.745, 24.256], [0.412, 1.495, 24.256], [5.66, 4.251, 22.49], [10.662, 7.808, 19.709], [7.413, 9.186, 24.31], [4.818, 2.452, 18.382], [1.794, 0.522, 18.47], [5.794, 9.899, 15.053], [9.538, 8.321, 17.239], [0.462, 0.742, 16.376], [3.489, 1.928, 15.607], [0.783, 5.127, 13.829], [7.205, 6.419, 14.758], [4.117, 2.048, 13.165], [5.413, 1.01, 16.394], [9.395, 1.625, 16.211], [6.716, 3.423, 18.009], [1.942, 3.001, 18.96], [3.692, 8.709, 17.978], [10.016, 5.649, 15.42], [1.982, 5.956, 15.325], [8.02, 6.292, 11.946], [2.255, 5.712, 18.65], [7.124, 2.598, 19.819], [0.582, 3.252, 16.548], [8.709, 1.737, 12.243], [4.828, 7.502, 14.212], [3.62, 4.236, 19.027], [8.283, 0.293, 16.03], [7.203, 3.633, 13.496], [1.838, 0.252, 12.053], [2.911, 7.65, 15.248], [6.367, 8.248, 14.602], [4.916, 8.273, 19.276], [1.979, 8.445, 17.0]]}, "run_times": ["melt and quench of 2 cells with the learned potential PET-MAD, 64 runs (170 atoms): 4,254 to 5,451 s each on 4 vCPUs (AMD EPYC).", "r²SCAN relaxation, 128 runs (170 atoms): 150 to 1,060 s each on 16 vCPUs (AMD EPYC, Intel Xeon).", "HSE06 single point, 4 runs (170 atoms): 448 to 1,343 s each on 16 vCPUs (AMD EPYC, Intel Xeon)."]}